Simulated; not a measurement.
{"formula": "Y4In5", "space_group": "P6_3/mcm", "property": "electric field gradients and quadrupole couplings", "method": {"name": "r²SCAN", "program": "dft", "known_error": "In our tests on 74 crystals, 83 quadrupole couplings of various elements lay typically 10% from the measured ones, and within 25% four times in five, though small ones can be far off."}, "notes": ["The gradients are for atoms at rest. Vzz is the tensor's principal value of largest size. A coupling is the size of eQVzz/h, for the isotope's tabulated quadrupole moment Q (Stone, IAEA, INDC(NDS)-0833, 2021). A site's number counts its element's sites in the structure's order.", "Spin–orbit coupling is left out, which can move the gradients at and beside In. In our tests it moved some heavy elements' by next to nothing, and Bi's in Bi₂Se₃ by over half."], "caution": "Some of these results are doubtful; see the notes after them.", "structure": {"cell": {"a": 9.248, "c": 6.464}, "sites": [["Y", "2b", 0, 0, 0], ["Y", "6g", 0.3691, 0, 0.25], ["In", "4d", "1/3", "2/3", 0], ["In", "6g", 0.7004, 0, 0.25]], "relaxed_in": "r²SCAN", "starting_structure": "a calculated one from the Alexandria database"}, "values": {"sites": {"Y1": {"Vzz_1e21_V_per_m2": 5.29, "asymmetry": 0.0}, "Y2": {"Vzz_1e21_V_per_m2": 5.55, "asymmetry": 0.59}, "In1": {"Vzz_1e21_V_per_m2": 1.78, "asymmetry": 0.0, "Vzz_axis": "along c (towards a neighbouring In)", "isotope": "115In", "quadrupole_coupling_size_MHz": 33.2, "highest_NQR_line_MHz": 5.53}, "In2": {"Vzz_1e21_V_per_m2": 6.8, "asymmetry": 0.86, "Vzz_axis": "at right angles to c", "isotope": "115In", "quadrupole_coupling_size_MHz": 127, "highest_NQR_line_MHz": 19.8}}}, "ground_state": {"method": "r²SCAN", "program": "dft", "energy_above_hull_meV_per_atom": 87, "magnetic_order": "none"}, "notes_on_the_results": {"notes": ["At In1, a coarser mesh of k-points changes the gradient by 6%.", "By Löwdin's projections, In1's p orbital along the axis of Vzz holds 0.64 electrons, and the two across it 0.69 each on average; In2's p orbital along the axis of Vzz holds 0.71 electrons, and the two across it 0.81 each on average. These counts move charge from anions to cations, so they compare only between sites with like neighbours, and to about 0.03 electron. In our tests an imbalance of under 0.2 electron followed the gradient poorly.", "At Y1 and Y2, a coarser mesh of k-points may change the gradient by up to a quarter, or by 0.04 × 10²¹ V/m² where it is small.", "Where the asymmetry is near 1, Vzz's sign and axis say little."]}, "run_times": {"this_property": ["r²SCAN single point with electric field gradients (18 atoms, 490 k-points): 27 s on 16 vCPUs (Intel Xeon).", "r²SCAN single point with electric field gradients (18 atoms, 216 k-points): 20 s on 4 vCPUs (AMD EPYC).", "r²SCAN single point (18 atoms, 216 k-points): 36 s on 4 vCPUs (AMD EPYC).", "Together these used 11 vCPU-minutes."]}}